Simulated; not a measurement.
{"formula": "La3AlGe3", "space_group": "Imm2", "property": "magnetic moments under pressure", "method": {"name": "r²SCAN, from cells of slightly less and more volume with the shape and atoms relaxed, at 0 K", "program": "dft", "known_error": "In our tests of r²SCAN on three strongly magnetic metals, the net moment's fall with pressure was within 12% of the measured one in two of them, but three times too small in YFe₂, and in 29 crystals whose d ln m/d ln V was 1 or more, another meta-GGA found no magnetic order in half, and typically differed by a factor of two in the rest."}, "notes": ["The remaining notes are on the crystal's structure and ground state.", "r²SCAN can give a metal moments that are too large, or that the real one lacks, and can choose the wrong order."], "caution": "The crystal's structure or ground state is in some doubt; see the notes after the results.", "structure": {"cell": {"a": 4.161, "b": 4.545, "c": 19.055}, "sites": [["La", "2a", 0, 0, 0], ["La", "2a", 0, 0, 0.3702], ["La", "2b", 0, 0.5, 0.6812], ["Al", "2b", 0, 0.5, 0.2508], ["Ge", "2a", 0, 0, 0.5395], ["Ge", "2a", 0, 0, 0.8257], ["Ge", "2b", 0, 0.5, 0.1202]], "relaxed_in": "r²SCAN", "starting_structure": "a calculated one from the Alexandria database"}, "values": {"log_moment_slope_with_log_volume": -1.07, "hydrostatic_bulk_modulus_GPa": 67.9}, "ground_state": {"method": "r²SCAN", "program": "dft", "energy_above_hull_meV_per_atom": 35, "magnetic_order": "ferromagnetic", "kind_of_order_is_decided_in_this_method": false}, "notes_on_the_results": {"notes": ["With 2% less and more volume (steps of 0.02 in ln V), and the shape and atoms relaxed, in the same magnetic order, the pressure changes by +1.42 and −1.30 GPa, which is a bulk modulus of 67.9 GPa. Each 1% of volume changes a by 0.28%, b by 0.42% and c by 0.30%.", "The integral of the spin density's size, which is 0.15 μB per atom, changes by +1.98% when squeezed and by −2.29% when stretched, so d ln m/d ln V is −1.07. The net moment changes by +0.023 and −0.027 μB per formula unit.", "The remaining notes are on the crystal's structure and ground state.", "The magnetic order is undecided, since the lowest states are too close to rank with confidence."]}, "run_times": {"this_property": ["r²SCAN relaxation in a fixed cell, 8 runs (7 atoms, 512 k-points, spin-polarised): from 29 s (1 step) to 61 s (4 steps) on 16 vCPUs (AMD EPYC), summing to 6.1 min."]}}